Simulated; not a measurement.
{"formula": "In4GeS3", "space_group": "I4/mmm", "property": "surface energy and work function", "of": {"face": "(0 0 1)", "terminations": ["In2S2, with In2GeS at 2.80 Å beneath it as cut", "In2GeS, with In2S2 at 2.80 Å beneath it as cut"]}, "method": {"name": "r²SCAN on a slab", "program": "dft", "known_error": "In our r²SCAN tests, work functions were 0.2 eV too low on average and up to 0.7 (37 faces of 16 crystals), and five elements' mean surface energies within 21% of measurement; compounds' are untested."}, "notes": ["The surface stress is rough: in our test on one face of a metal, it went from 0.8 to 1.9 N/m with the mesh and the thickness.", "The cut breaks 9.5 In–S (2.80 to 2.83 Å) and 3.2 In–Ge (2.77 Å) bonds per nm², for the two new faces together.", "The slab's two sides differ, so its energy and stress are their means, and any pair of numbers is in the order of the terminations.", "The slab is bare and stoichiometric. A learned potential (PET-OMat) chose its cut and starting positions, from which r²SCAN relaxed it, with its middle held. A reconstruction may have been missed, and no other thickness was tried."], "caution": "Some of these results are doubtful; see the notes after them.", "values": {"mean_surface_energy_J_per_m2": 0.34, "work_function_eV": [4.17, 4.09], "mean_tensile_surface_stress_averaged_over_directions_N_per_m": 1.3, "outer_atoms_move_out_from_slab_middle_A": [{"In": -0.05, "S": 0.15}, {"In": -0.04, "Ge": 0.12, "S": -0.31}]}, "structure": {"cell": {"a": 5.624, "c": 11.201}, "sites": [["In", "4c", 0, 0.5, 0], ["In", "4e", 0, 0, 0.2476], ["Ge", "2a", 0, 0, 0], ["S", "2b", 0, 0, 0.5], ["S", "4d", 0, 0.5, 0.25]], "relaxed_in": "r²SCAN", "starting_structure": "a calculated one from the Alexandria database", "slab": {"atoms": 24, "thickness_A": 16.8, "surface_cell": {"a": 5.62, "b": 5.62, "gamma": 90.0}}}, "ground_state": {"method": "r²SCAN", "program": "dft", "energy_above_hull_meV_per_atom": 102, "magnetic_order": "none"}, "notes_on_the_results": {"notes": ["The atoms of so soft a crystal can stay where the learned potential left them, with forces under the limit, so the outer atoms' moves are unsure."]}, "run_times": {"this_property": ["The learned potential PET-OMat, first guess at the structure, which DFT may not use (8 atoms): 13 s on 4 vCPUs (AMD EPYC).", "The learned potential PET-OMat, screening and relaxations of candidate slabs, 3 runs (at most 112 atoms): from 26 s (1 face) to 5.7 min (13 faces) on 16 vCPUs, summing to 7.1 min.", "r²SCAN relaxation in a fixed cell (32 atoms, 28 k-points, cell with vacuum, 6 steps): 44 s on 16 vCPUs (AMD EPYC).", "r²SCAN single point, 3 runs: from 36 s (8 atoms, 1,200 k-points) to 78 s (32 atoms, 50 k-points, cell with vacuum) on 4 vCPUs, summing to 2.8 min.", "r²SCAN single point (8 atoms, 1,200 k-points): 4 s on one H100 GPU.", "r²SCAN relaxation in a fixed cell, 4 runs (cell with vacuum): from 21 s (24 atoms, 49 k-points, 5 steps) to 58 s (48 atoms, 21 k-points, 5 steps) on 16 vCPUs, summing to 3.1 min.", "r²SCAN single point, 5 runs: from 26 s (24 atoms, 100 k-points, cell with vacuum) to 67 s (48 atoms, 50 k-points, cell with vacuum) on 16 vCPUs, summing to 3.8 min.", "Together these used 4.1 vCPU-hours and 4 s of an H100.", "These runs were for 5 cuts of its faces together."]}}